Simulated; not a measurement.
{"formula": "LaTa3O9", "space_group": "C2/m", "property": "surface energy and band edges", "of": {"face": "(1 0 0)", "termination": "half a plane of O, with 2 O at 0.12 Å and Ta at 1.04 Å beneath it as cut"}, "method": {"name": "r²SCAN on a slab, with HSE06 for the band edges that are marked so", "program": "dft", "known_error": "In our tests on ten faces, ionisation energies were on average 0.4 eV off in HSE06 and 0.8 in r²SCAN, and up to 1.1 and 1.7 too low (MgO), and seven faces' affinities 0.3 and 0.4 eV off on average, and up to 0.9 and 1.2; the surface energy is untested."}, "notes": ["The cut leaves half of one plane on each side, and a face that ends in a whole plane can have very different values.", "The cut breaks 11.2 Ta–O (1.91 to 2.00 Å) and 1.9 La–O (2.79 Å) bonds per nm², for the two new faces together.", "The slab is bare and stoichiometric. A learned potential (PET-OMat) chose its cut and starting positions, from which r²SCAN relaxed it, with its middle held. A reconstruction may have been missed.", "The values leave out spin–orbit coupling.", "The remaining notes are on the crystal's structure and ground state.", "The gap in r²SCAN is typically 20 to 30% too narrow, by our tests."], "caution": "Some of these results are doubtful; see the notes after them.", "values": {"surface_energy_J_per_m2": 1.39, "ionisation_energy_eV": 7.19, "electron_affinity_eV": 4.33, "ionisation_energy_hse06_eV": 7.93, "electron_affinity_hse06_eV": 4.1, "gap_at_face_eV": 2.86, "tensile_surface_stress_averaged_over_directions_N_per_m": 0.1, "outer_atoms_move_out_from_slab_middle_A": {"O": 0.1}}, "structure": {"cell": {"a": 16.651, "b": 5.541, "c": 9.689, "beta": 125.02}, "sites": [["La", "4i", 0.1681, 0, 0.0008], ["Ta", "4i", 0.0846, 0, 0.2518], ["Ta", "4i", 0.2473, 0, 0.734], ["Ta", "4i", 0.424, 0, 0.26], ["O", "2a", 0, 0, 0], ["O", "2d", 0, 0.5, 0.5], ["O", "4i", 0.1656, 0, 0.4963], ["O", "4i", 0.3248, 0, 0.0004], ["O", "8j", 0.0091, 0.2406, 0.7673], ["O", "8j", 0.165, 0.2412, 0.233], ["O", "8j", 0.1734, 0.2495, 0.7703]], "relaxed_in": "r²SCAN", "starting_structure": "a calculated one from the Materials Project", "slab": {"atoms": 156, "thickness_A": 20.5, "surface_cell": {"a": 9.69, "b": 11.08, "gamma": 90.0}}}, "ground_state": {"method": "r²SCAN", "program": "dft", "energy_above_hull_meV_per_atom": 16, "magnetic_order": "none"}, "notes_on_the_results": {"notes": ["Relaxing forms new Ta–O bonds of 1.93 Å in place of severed ones.", "It moves O atoms by up to 2.4 Å, so the values are of a face that has rearranged, and may no longer end as it was cut.", "The surface energy isn't converged with thickness: a thinner slab gives 1.53 J/m².", "The remaining notes are on the crystal's structure and ground state.", "The crystal lies 16 meV per atom above another structure of this formula, one built by analogy with a form of PrTa₃O₉, in space group P2_1/m.", "Another structure of this formula, a measured one (COD 1540895) in space group Pnma, lies 12 meV per atom below the crystal."]}, "run_times": {"this_property": ["The learned potential PET-OMat, first guess at the structure, which DFT may not use (26 atoms): 17 s on 4 vCPUs (AMD EPYC).", "The learned potential PET-OMat, screening and relaxations of candidate slabs, 4 runs (at most 128 atoms): from 3.2 min (1 face) to 17 min (16 faces) on 16 vCPUs (AMD EPYC), summing to 36 min.", "r²SCAN relaxation in a fixed cell, 7 runs (cell with vacuum): from 32 s (52 atoms, 9 k-points, 8 steps) to 2.9 min (156 atoms, 4 k-points, 9 steps) on 16 vCPUs (AMD EPYC), summing to 11 min.", "r²SCAN single point, 14 runs: from 11 s (26 atoms, 4×4×4 k-mesh) to 3.1 min (156 atoms, 6 k-points, cell with vacuum) on 16 vCPUs (AMD EPYC), summing to 11 min.", "r²SCAN single point (26 atoms, 45 k-points): 28 s on 4 vCPUs (AMD EPYC).", "r²SCAN single point with band energies, 3 runs (cell with vacuum): from 2.4 min (78 atoms, 36 k-points, bands at 26 k-points) to 5.0 min (156 atoms, 6 k-points, bands at 14 k-points) on 16 vCPUs (AMD EPYC), summing to 9.8 min.", "r²SCAN single point with band energies, 2 runs (26 atoms, bands at 1 k-point): 20 s (30 k-points) and 21 s (36 k-points) on 4 vCPUs (AMD EPYC).", "HSE06 single point with band energies (26 atoms, 36 k-points, bands at 4 k-points): 34 s on 16 vCPUs (AMD EPYC).", "HSE06 single point, 2 runs (cell with vacuum): 87 s (52 atoms, 9 k-points) and 4.3 min (104 atoms, 4 k-points) on 16 vCPUs (AMD EPYC).", "Together these used 20 vCPU-hours.", "These runs were for 4 cuts of its faces together."]}}